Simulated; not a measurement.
{"formula": "LaIr2AlB", "space_group": "Cmcm", "property": "optical response and colour of a metal", "method": {"name": "r²SCAN", "program": "dft", "known_error": "In our tests on 21 metals, its reflectance near 633 nm missed the measured one by 4 percentage points in the median, but by 19 to 28 in copper, TiN and AuAl₂, and in an earlier test by 38 in VN."}, "notes": ["The spectrum is that of independent particles, without local fields or spin–orbit coupling. The free electrons' damping isn't calculated, but taken as 0.1 eV. The transitions between bands are smeared by 0.1 eV, and their lifetimes, which would smooth peaks and dips, are left out.", "A reflectance is a flat surface's at normal incidence, and the colour is that of its mirror reflection in daylight. They and ε are means over polarisations. The film is free-standing and has that mean ε, and the sunlight is AM1.5G. The sphere is far smaller than the wavelength, and a value for a range is a mean over photon energy.", "r²SCAN misplaces the f levels of La, so the transitions from or to them are unreliable.", "The lowest plasmon is taken as the first energy at which ε₁ rises through zero with an ε₂ under 2, or under 5 if that zero is sharp. The strongest peak of energy loss can lie far higher. Over 8 eV ε₁ often grazes zero, so the plasmon can be many eV wide, and another zero could have counted. Its energy hasn't been tested against measurement."], "structure": {"cell": {"a": 4.179, "b": 11.352, "c": 7.292}, "sites": [["La", "4c", 0, 0.4406, 0.25], ["Ir", "8f", 0, 0.1659, 0.0592], ["Al", "4c", 0, 0.7229, 0.25], ["B", "4a", 0, 0, 0]], "relaxed_in": "r²SCAN", "starting_structure": "a calculated one from the Alexandria database"}, "values": {"unscreened_plasma_energy_of_free_electrons_eV": 3.66, "least_unscreened_plasma_energy_over_polarisations_eV": 2.51, "polarisation_of_plasmon_and_onset": "along c", "lowest_plasmon_eV": 15.57, "interband_onset_eV": null, "reflectance_percent": {"450 nm": 46, "550 nm": 46, "633 nm": 49, "650 nm": 51}, "permittivity_at_633_nm": {"ε1": 1.1, "ε2": 16}, "interband_ε2": {"0.5 eV": 46, "0.75 eV": 34, "1 eV": 23, "1.25 eV": 23, "1.5 eV": 23, "2 eV": 16, "3 eV": 13, "5 eV": 8.7}, "colour_CIELAB": {"L*": 74, "a*": 1, "b*": 1, "C*": 1}, "sunlight_absorbed_by_an_opaque_piece_percent": 46, "daylight_through_a_10_nm_film_percent": 28, "width_of_hyperbolic_range_eV": 0.0, "absorption_of_a_small_sphere_in_water_um2_per_um3": {"400 to 700 nm": 16, "700 to 1350 nm": 6.3}, "mean_interband_ε2_from_800_to_2500_nm": 28}, "ground_state": {"method": "r²SCAN", "program": "dft", "energy_above_hull_meV_per_atom": 80, "magnetic_order": "none"}, "notes_on_the_results": {"notes": ["The free electrons' plasma energy is 3.66 eV (3.8 along a, 2.5 along b and 4.4 along c). The plasmon is given for light polarised along c, where the crystal conducts best. That polarisation's ε₁ first rises through zero at 2.01 eV, but with an ε₂ of 11 that is too damped to count as a plasmon. The lowest zero that is sharp, or has little loss, is the plasmon at 15.57 eV.", "For light polarised along c, the ε₂ of the transitions between bands is already over 1 at 0.3 eV, the lowest energy that is looked at, so no onset is given. A clear window, in which it stays under 1 just above the plasmon, is looked for only where the plasmon lies under 5 eV.", "At 633 nm, by axis, ε is 7.0 + 18i along a, −3.3 + 19i along b and −0.34 + 11i along c. Depending on the polarisation, it reflects 47% along a, 57% along b and 44% along c, a contrast of 12 points by the unrounded values.", "The absorption of a small sphere of it in water has no strong, clear peak between 0.5 and 5 eV, but rises to 51 μm² per μm³ by 5 eV. The sphere's plasmon needs ε₁ near −3.5 and a small ε₂.", "From 5.00 eV to 6.72 eV, ε₁ is negative for one polarisation and positive for another, and that is the widest of several such stretches. But to count as hyperbolic it has to be larger in size than ε₂ in both, and no such range is 0.05 eV wide. Within that stretch it comes nearest at 5.80 eV, where ε is 1.5 + 6.0i along a, −1.7 + 6.8i along b and 0.33 + 6.5i along c."]}, "run_times": {"this_property": ["r²SCAN single point with independent-particle optics (10 atoms, 384 k-points, 148 bands, k·p interpolation between the k-points): 2.4 min on 4 vCPUs (AMD EPYC)."]}}